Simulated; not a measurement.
{"formula": "K2Se", "space_group": "Fm-3m", "property": "relaxed structure and ground state", "method": {"name": "r²SCAN", "program": "ABINIT 10.8.3", "in_general": "The crystal is relaxed with density functional theory in ABINIT, a plane-wave PAW code, using r²SCAN, a meta-GGA functional, with spin. DFT starts from a learned potential's guess (PET-MAD or PET-OMat) where that lies near the starting structure, and from the starting structure too where the guess goes far. A few collinear magnetic orders are tried wherever a moment survives, and the relaxation keeps the starting symmetry unless such an order lowers it. All this is at 0 K, for perfectly ordered crystals, without zero-point energy, spin–orbit coupling, a Hubbard U or long-range dispersion forces. ABINIT's PAW files are the JTH set, which was made with PBE."}, "values": {"volume_Å3_per_atom": 37.86, "density_g_per_cm3": 2.3, "formation_energy_eV_per_atom": -1.296, "band_gap_eV": 2.54, "least_direct_gap_eV": 2.67, "magnetic_order": "none"}, "structure": {"cell": {"a": 7.688}, "sites": [["K", "8c", 0.25, 0.25, 0.25], ["Se", "4a", 0, 0, 0]], "relaxed_in": "r²SCAN", "starting_structure": "a measured one from the Crystallography Open Database", "before_relaxation": {"space_group": "Fm-3m", "cell": {"a": 7.676}, "sites": [["K", "8c", 0.25, 0.25, 0.25], ["Se", "4a", 0, 0, 0]]}}, "measured": ["Measured at an unlisted temperature: a = 7.676 Å (Zintl et al., Zeitschrift für Elektrochemie und angewandte physikalische Chemie 40, 588, 1934; COD 1011376). Cells that old were often given in kX units, and so may be 0.2% too short. The relaxed volume is 0.5% larger."], "notes_on_the_results": {"notes": ["Relaxed K₂Se: space group Fm-3m, 3 atoms in the primitive cell, 37.86 Å³ per atom, 2.30 g/cm³", "Neighbours: K has 4 Se at 3.33 Å [KSe₄ tetrahedron]. Se has 8 K at 3.33 Å [SeK₈ cube]. The shortest K–K distance is 3.84 Å.", "Formation energy: −1.296 eV per atom, from bcc K (space group Im-3m) and trigonal Se (space group P3_121).", "Magnetism: no moments survive from a start with parallel spins.", "Band gap (r²SCAN): 2.54 eV, indirect, from X to Γ. The least direct gap is 2.67 eV, at Γ."]}, "run_times": {"this_calculation": ["ABINIT, r²SCAN single point (3 atoms, 4×4×4 k-mesh, spin-polarised, light settings): 45 s on 16 vCPUs (Intel Xeon).", "The learned potential PET-OMat, finite-difference Hessian to precondition DFT's relaxation, 2 runs (3 atoms): 10 s each on 4 vCPUs (AMD EPYC).", "ABINIT, r²SCAN relaxation, 2 runs (3 atoms, 3 steps): 1.7 min (4×4×4 k-mesh) and 2.0 min (6×6×6 k-mesh) on 16 vCPUs (Intel Xeon).", "ABINIT, r²SCAN single point with band energies (3 atoms, 5×5×5 k-mesh, bands at 41 k-points): 45 s on 16 vCPUs (Intel Xeon).", "Together these used 86 vCPU-minutes."]}}